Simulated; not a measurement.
{"formula": "Y2AuGa7", "space_group": "P4mm", "property": "electric field gradients and quadrupole couplings", "method": {"name": "r²SCAN", "program": "dft", "known_error": "These runs use's own PAW data, which differ from the ground state's."}, "notes": ["The gradients are for atoms at rest. Vzz is the tensor's principal value of largest size. A coupling is the size of eQVzz/h, for the isotope's tabulated quadrupole moment Q (Stone, IAEA, INDC(NDS)-0833, 2021). A site's number counts its element's sites in the structure's order.", "Spin–orbit coupling is left out, which can move the gradients at and beside Au. In our tests it moved some heavy elements' by next to nothing, and Bi's in Bi₂Se₃ by over half."], "caution": "Some of these results are doubtful; see the notes after them.", "values": {"sites": {"Y1": {"Vzz_1e21_V_per_m2": 2.58, "asymmetry": 0.0}, "Y2": {"Vzz_1e21_V_per_m2": 4.13, "asymmetry": 0.0}, "Au": {"Vzz_1e21_V_per_m2": -4.11, "asymmetry": 0.0, "Vzz_axis": "along c (towards a neighbouring Ga)", "isotope": "197Au", "quadrupole_coupling_size_MHz": 54.4, "highest_NQR_line_MHz": 27.2}, "Ga1": {"Vzz_1e21_V_per_m2": -2.9, "asymmetry": 0.0, "isotope": "69Ga", "quadrupole_coupling_size_MHz": 12.0, "highest_NQR_line_MHz": 6.0}, "Ga2": {"Vzz_1e21_V_per_m2": -1.76, "asymmetry": 0.0, "isotope": "69Ga", "quadrupole_coupling_size_MHz": 7.27, "highest_NQR_line_MHz": 3.63}, "Ga3": {"Vzz_1e21_V_per_m2": -1.5, "asymmetry": 0.0, "isotope": "69Ga", "quadrupole_coupling_size_MHz": 6.19, "highest_NQR_line_MHz": 3.1}, "Ga4": {"Vzz_1e21_V_per_m2": 5.06, "asymmetry": 0.84, "isotope": "69Ga", "quadrupole_coupling_size_MHz": 20.9, "highest_NQR_line_MHz": 11.6}, "Ga5": {"Vzz_1e21_V_per_m2": -5.82, "asymmetry": 0.06, "isotope": "69Ga", "quadrupole_coupling_size_MHz": 24.1, "highest_NQR_line_MHz": 12.0}}}, "structure": {"cell": {"a": 4.234, "c": 10.689}, "sites": [["Y", "1a", 0, 0, 0], ["Y", "1b", 0.5, 0.5, 0.5058], ["Au", "1a", 0, 0, 0.3856], ["Ga", "1a", 0, 0, 0.6147], ["Ga", "1b", 0.5, 0.5, 0.109], ["Ga", "1b", 0.5, 0.5, 0.8852], ["Ga", "2c", 0.5, 0, 0.2481], ["Ga", "2c", 0.5, 0, 0.7512]], "relaxed_in": "r²SCAN", "starting_structure": "a guess, made by putting other elements into another crystal's structure, and relaxing or resizing it with learned potentials"}, "ground_state": {"method": "r²SCAN", "program": "dft", "energy_above_hull_meV_per_atom": 42, "magnetic_order": "none"}, "notes_on_the_results": {"notes": ["By Löwdin's projections in the DFT code, Au's d orbitals hold 9.52 electrons, and dxy + dx²−y² − (dxz + dyz)/2 − dz² is +0.01, with z along the axis of Vzz. These counts move charge from anions to cations, so they compare only between sites with like neighbours, and to about 0.03 electron. A positive imbalance makes Vzz more positive, but uneven p orbitals, which aren't counted, often outweigh it.", "The gradient at Au is less sure than the known error says. Those of linear gold(I) were 11 to 38% too small, and those of square-planar gold(III) up to 1.9 mm/s off, most of all where the measured one is near zero.", "At Y1, Y2, Ga1, Ga2, Ga3, Ga4 and Ga5, a coarser mesh of k-points may change the gradient by up to a quarter, or by 0.04 × 10²¹ V/m² where it is small.", "Where the asymmetry is near 1, Vzz's sign and axis say little."]}, "run_times": {"this_property": ["r²SCAN single point with electric field gradients (10 atoms, 2,000 k-points): 88 s on 4 vCPUs (Intel Xeon).", "r²SCAN single point with electric field gradients on a coarser k-mesh as a check (10 atoms, 968 k-points): 58 s on 4 vCPUs (Intel Xeon).", "r²SCAN single point (10 atoms, 432 k-points): 37 s on 4 vCPUs (AMD EPYC).", "Together these used 12 vCPU-minutes."]}}